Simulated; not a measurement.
{"formula": "ScNi5", "space_group": "P6/mmm", "property": "magnetocrystalline anisotropy and orbital moments", "method": {"name": "r²SCAN with spin–orbit coupling, in the projected form, by second variation, summed by tetrahedra, without the spins' canting", "program": "dft", "known_error": "On 20 ferromagnetic metals in our tests, given their measured structures and orders, it had the measured easy direction for 16 and the anisotropy constant within a factor of two for 10, but another order can reverse its sign. r²SCAN has no unique form for spins that can tilt. On 60 random magnets with small cells, in the DFT code but with smearing, older PAW data and coarser k-meshes, the spin–orbit part in its multicollinear form, which we trust less, differed from the projected form's by a median of 21%, and had the other sign for 6."}, "notes": ["The anisotropy field is 2K/M, the magnetic hardness is √(K/μ₀M²), and the bound on the energy product is for a coercivity as large as that field.", "The anisotropy is for 0 K, and includes the dipolar energy. We haven't tested the orbital moments against measurements.", "An element's sites are numbered as they come in the structure.", "The remaining notes are on the crystal's structure and ground state.", "r²SCAN can give a metal moments that are too large, or that the real one lacks, and can choose the wrong order."], "structure": {"cell": {"a": 4.701, "c": 3.916}, "sites": [["Sc", "1a", 0, 0, 0], ["Ni", "2c", "1/3", "2/3", 0], ["Ni", "3g", 0.5, 0, 0.5]], "relaxed_in": "r²SCAN", "starting_structure": "a measured one from the Crystallography Open Database"}, "values": {"anisotropy_constant_MJ_per_m3": 0.24, "anisotropy_energy_meV_per_magnetic_atom": 0.022, "easy_axis": "c", "direction_is_clear_of_the_k_point_error": true, "anisotropy_field_T": 2.1, "magnetic_hardness_parameter": 1.92, "bound_on_the_energy_product_kJ_per_m3": 16, "spin_magnetisation_T": 0.29, "orbital_moments_μB": {"spins along c": {"Sc": -0.004, "Ni1": 0.02, "Ni2": 0.036}, "spins along a": {"Sc": -0.004, "Ni1": 0.027, "Ni2": 0.033}}}, "ground_state": {"method": "r²SCAN", "program": "dft", "energy_above_hull_meV_per_atom": 14, "magnetic_order": "ferromagnetic"}, "notes_on_the_results": {"notes": ["Spin–orbit coupling is added to the collinear state by second variation. In r²SCAN the spin moments within atomic spheres are Sc −0.12, Ni1 0.40, Ni2 0.50 μB.", "The easy axis is c. Spins at right angles to it, along a, cost 0.0224 meV per magnetic atom more, so K = 0.239 MJ/m³, to within about 0.070 from the k-points and how they are summed.", "In meV per magnetic atom, the energy along a less that along c is made of +0.0271 from spin–orbit coupling in second variation with smearing, −0.0055 from removing the smearing and +0.0008 from the dipolar fields between the atoms (without a sample's shape). Half the change in each element's spin–orbit energy is Sc −0.0002, Ni +0.0278. That splits what two elements cause together equally between them, and would add up to the first part if second order were exact.", "Orbital moments are means over a site's atoms, projected on orthogonalised (Löwdin) atomic orbitals, in second variation, and positive where parallel to the atom's spin.", "The dipolar part is summed over the spin density of the run without spin–orbit coupling. It leaves out each atom's field on itself, taking an atom to be all the points that lie nearest to it. With touching spheres as the atoms, it would be +0.0009 meV per magnetic atom, in place of +0.0008.", "In its projected form, r²SCAN sees the spin density only along the direction that is being tested, so a tilt of the spins away from that direction has no exchange field. Symmetry lets the spins cant when they lie along some of these directions. The projected form leaves out the energy of that canting, which can exceed the whole anisotropy, and reverse its sign.", "The finest k-mesh has 5,120 points. The directions' energies are summed on it by tetrahedra, which have no smearing but converge more slowly with the k-mesh. The density, the spin and orbital moments and the elements' shares have a Gaussian smearing of 0.1 eV. The PAW data and the cutoff, of 528 eV, are the defaults of the DFT code."]}, "run_times": {"this_property": ["r²SCAN single point (6 atoms, 640 k-points, spin-polarised): 37 s on 4 vCPUs (Intel Xeon).", "NumPy and SciPy, dipolar sum over the spin density: 4 s on 4 vCPUs (Intel Xeon).", "r²SCAN single point with force-theorem magnetic anisotropy, continued from the converged state (6 atoms, 640 k-points, 5,120-point k-mesh for the non-self-consistent bands, spin-polarised): 2.1 min on 4 vCPUs (Intel Xeon).", "Together these used 11 vCPU-minutes."]}}